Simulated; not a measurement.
{"formula": "FeCrF5", "space_group": "P-1", "property": "surface energy and band edges", "of": {"face": "(1 0 -1)", "termination": "half a plane of Fe, with 4 F at 1.03 Å beneath it as cut"}, "method": {"name": "r²SCAN+U (U = 2.5 eV on Fe and 1 eV on Cr) on a slab", "program": "dft"}, "notes": ["The cut leaves half of one plane on each side, and a face that ends in a whole plane can have very different values.", "The cut breaks 16.1 Fe–F (1.93 to 2.30 Å) bonds per nm², for the two new faces together.", "The slab is bare and stoichiometric. A learned potential (PET-OMat) chose its cut and starting positions, from which r²SCAN+U relaxed it, with its middle held.", "The remaining notes are on the crystal's structure and ground state.", "In our tests on five chlorides and bromides, the gap in r²SCAN with a U was up to 1.5 eV too narrow. We have tested no fluoride, whose gap may be several eV too narrow.", "r²SCAN+U can choose the wrong magnetic order, or give one to a crystal that really has none.", "With a U, an order of the d orbitals can distort a crystal far more than it really does."], "caution": "Some of these results are doubtful; see the notes after them.", "values": {"surface_energy_J_per_m2": null, "ionisation_energy_eV": null, "electron_affinity_eV": null}, "structure": {"cell": {"a": 5.189, "b": 5.349, "c": 7.392, "alpha": 98.69, "beta": 110.15, "gamma": 106.46}, "sites": [["Fe", "2i", 0.2485, 0.4995, 0.7466], ["Cr", "1a", 0, 0, 0], ["Cr", "1f", 0.5, 0, 0.5], ["F", "2i", 0.1392, 0.7861, 0.8544], ["F", "2i", 0.2178, 0.6739, 0.4923], ["F", "2i", 0.2569, 0.9603, 0.2343], ["F", "2i", 0.2987, 0.3234, 0.0164], ["F", "2i", 0.3128, 0.2063, 0.6038]], "relaxed_in": "r²SCAN+U (U = 2.5 eV on Fe and 1 eV on Cr)", "starting_structure": "a calculated one from the Alexandria database", "slab": {"atoms": 42, "thickness_A": 14.3, "surface_cell": {"a": 5.35, "b": 7.49, "gamma": 68.4}}}, "ground_state": {"method": "r²SCAN+U", "program": "dft", "energy_above_hull_meV_per_atom": 33, "magnetic_order": "ferrimagnetic"}, "notes_on_the_results": {"notes": ["Those differ slightly, which adds to the error of any difference between the runs, and can by itself fail a check.", "More than 3.5 Å below the face, neighbouring atoms move 0.5 Å against each other as the slab relaxes, so it may no longer be a piece of this crystal. So its figures are unreliable, and none is given as a value.", "In the slab, the orbitals that have a U started from the crystal's own filling. The free atoms were slightly shaken. Some or all of the outer Cr and Fe ions ended in another filling than the crystal's. The outer ions' other fillings weren't searched, and one may lie lower.", "The remaining notes are on the crystal's structure and ground state.", "The crystal's relaxation moved far from the starting structure.", "The crystal's relaxation began in space group C2/c with 14 atoms in the primitive cell, and didn't keep that symmetry."], "on_the_method": {"known_error": "None applies, since it gives no value."}}, "run_times": {"this_property": ["The learned potential PET-OMat, first guess at the structure, which DFT may not use (14 atoms): 12 s on 4 vCPUs (AMD EPYC).", "The learned potential PET-OMat, screening and relaxations of candidate slabs, 5 runs: from 2.1 min (at most 96 atoms, 1 face) to 11 min (at most 96 atoms, 14 faces) on 16 vCPUs, summing to 28 min.", "r²SCAN+U relaxation in a fixed cell, 5 runs (spin-polarised): from 21 s (14 atoms, 72 k-points, 5 steps) to 4.9 min (126 atoms, 6 k-points, cell with vacuum, 6 steps) on 16 vCPUs, summing to 11 min.", "r²SCAN+U single point, 7 runs (spin-polarised): from 5 s (14 atoms, 72 k-points) to 3.3 min (84 atoms, 8 k-points, cell with vacuum) on 16 vCPUs, summing to 8.6 min.", "r²SCAN+U single point (14 atoms, 60 k-points, spin-polarised): 18 s on 4 vCPUs (AMD EPYC).", "r²SCAN+U single point with band energies (126 atoms, 8 k-points, bands at 17 k-points, spin-polarised, cell with vacuum): 6.2 min on 16 vCPUs (AMD EPYC).", "r²SCAN+U single point with band energies (14 atoms, 48 k-points, bands at 1 k-point, spin-polarised): 16 s on 4 vCPUs (AMD EPYC).", "HSE06 single point with band energies (14 atoms, 48 k-points, bands at 6 k-points, spin-polarised): 98 s on 16 vCPUs (Intel Xeon).", "HSE06 single point, with its SCF unconverged, 2 runs (84 atoms, 2 k-points, spin-polarised, cell with vacuum): 21 to 32 min each on 32 vCPUs (Intel Xeon).", "r²SCAN+U relaxation in a fixed cell (42 atoms, 12 k-points, spin-polarised, cell with vacuum, 8 steps): 12 min on 16 vCPUs (AMD EPYC).", "r²SCAN+U relaxation in a fixed cell (42 atoms, 9 k-points, spin-polarised, cell with vacuum, 10 steps): 50 min on 32 vCPUs (Intel Xeon).", "r²SCAN+U relaxation in a fixed cell, with its SCF unconverged (42 atoms, 9 k-points, spin-polarised, cell with vacuum): 6.1 min on 16 vCPUs (AMD EPYC).", "Together these used 75 vCPU-hours.", "These runs were for 3 cuts of its faces together."]}}